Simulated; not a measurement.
{"formula": "Ac2SeS2", "space_group": "P-3m1", "property": "band gap", "method": {"name": "HSE06, without phonons or spin–orbit coupling, but for the values that name the coupling", "program": "dft", "known_error": "In our tests on 150 semiconductors to which it gave 1 to 4 eV, HSE06 missed the measured gap by 0.3 eV on average, and was up to about 1 eV too narrow in ionic ones."}, "notes": ["The change that spin–orbit coupling makes to the gap is from HSE06 made self-consistent with it."], "caution": "The crystal's structure or ground state is in some doubt; see the notes after the results.", "values": {"band_gap_eV": 3.24, "gap_type": "indirect", "valence_top_at": "Γ", "conduction_bottom_at": "M", "least_direct_gap_eV": 3.64, "least_direct_gap_at": "Γ", "band_gap_with_spin_orbit_eV": 3.21, "least_direct_gap_with_spin_orbit_eV": 3.47}, "structure": {"cell": {"a": 4.839, "c": 7.533}, "sites": [["Ac", "2d", "1/3", "2/3", 0.2482], ["Se", "1a", 0, 0, 0], ["S", "2d", "1/3", "2/3", 0.6445]], "relaxed_in": "r²SCAN+rVV10", "starting_structure": "a calculated one from the Alexandria database"}, "ground_state": {"method": "r²SCAN+rVV10", "program": "dft", "energy_above_hull_meV_per_atom": 23, "band_gap_eV": 2.79, "band_gap_with_spin_orbit_eV": 2.77, "magnetic_order": "none"}, "notes_on_the_results": {"notes": ["The remaining notes are on the crystal's structure and ground state.", "The crystal lies 23 meV per atom above another structure of this formula, one from our own calculations in space group Pnma."]}, "run_times": {"this_property": ["HSE06 single point with band energies (5 atoms, 75 k-points, bands at 5 k-points): 3.1 min on 16 vCPUs (AMD EPYC).", "HSE06 single point (5 atoms, 36 k-points): 17 s on 16 vCPUs (AMD EPYC).", "HSE06+SOC single point (5 atoms, 36 k-points): 2.9 min on 16 vCPUs (AMD EPYC).", "Together these used 99 vCPU-minutes."]}}